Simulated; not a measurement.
{"formula": "V2O3", "space_group": "Pbca", "property": "magnetocrystalline anisotropy and orbital moments", "method": {"name": "r²SCAN with spin–orbit coupling, in the projected form, by second variation, without the spins' canting", "program": "dft", "known_error": "Our tests hardly cover such a crystal, and so don't give its error. r²SCAN has no unique form for spins that can tilt. On 60 random magnets with small cells, in the DFT code but with older PAW data and coarser k-meshes, the spin–orbit part in its multicollinear form, which we trust less, differed from the projected form's by a median of 21%, and had the other sign for 6."}, "notes": ["The anisotropy is for 0 K, and includes the dipolar energy. We haven't tested the orbital moments against measurements.", "The remaining notes are on the crystal's structure and ground state.", "In our tests on oxides, the gap in r²SCAN with a U missed measured ones by 0.5 eV on average, and was about as often too wide as too narrow.", "r²SCAN+U can choose the wrong magnetic order, or give one to a crystal that really has none."], "caution": "Some of these results are doubtful; see the notes after them.", "values": {"anisotropy_constant_MJ_per_m3": 0.33, "anisotropy_energy_meV_per_magnetic_atom": 0.051, "easy_axis": "a", "hard_axis": "c", "direction_is_clear_of_the_known_error": null, "orbital_moments_μB": {"spins along a": {"V1": -0.031, "V2": -0.032}, "spins along b": {"V1": -0.018, "V2": -0.029}}}, "structure": {"cell": {"a": 5.038, "b": 5.368, "c": 14.787}, "sites": [["V", "8c", -0.0026, 0.1758, 0.073], ["V", "8c", -0.0015, 0.2436, 0.3218], ["O", "8c", 0.1407, 0.1137, 0.2018], ["O", "8c", 0.1555, 0.6725, 0.5489], ["O", "8c", 0.2009, 0.5307, 0.8748]], "relaxed_in": "r²SCAN+U (U = 1 eV on V)", "starting_structure": "a calculated one from the Materials Project"}, "ground_state": {"method": "r²SCAN+U", "program": "dft", "energy_above_hull_meV_per_atom": 25, "magnetic_order": "antiferromagnetic"}, "notes_on_the_results": {"notes": ["In the calculated order, spins are parallel out to 2.79 Å, and opposed in all of the V1–V1 pairs at 2.87 Å and in none of the V1–V2 pairs at 2.98 Å. An element's sites are numbered as they come in the structure. The real crystal's pattern can be another.", "These values may be far off, even in sign, since it is an insulator whose V has 2 of one spin's d orbitals, and none of the other's, over 80% full.", "Spin–orbit coupling is added to the collinear state by second variation. In r²SCAN the spin moments within atomic spheres are V1 ±1.42, V2 ±1.54 μB. This calculation leaves out the U, so its moments and gap differ from the ground state's. Without spin–orbit coupling, and on a rough k-mesh, the gap is about 0.4 eV.", "The easiest direction comes out as a. Spins along b cost 0.051 meV per magnetic atom more, and along c, the hardest, 0.068. The barrier between the first two is K = 0.328 MJ/m³. In our tests on insulators semilocal functionals have missed by as much as this K, so which direction is easiest is in some doubt.", "In meV per magnetic atom, the energy along b less that along a is made of +0.049 from spin–orbit coupling in second variation and +0.002 from the dipolar fields between the atoms (without a sample's shape). Half the change in each element's spin–orbit energy is V +0.048, O +0.001. That splits what two elements cause together equally between them, and would add up to the first part if second order were exact.", "Orbital moments are means over a site's atoms, projected on orthogonalised (Löwdin) atomic orbitals, in second variation, and positive where parallel to the atom's spin.", "The dipolar part is summed over the spin density of the run without spin–orbit coupling. It leaves out each atom's field on itself, taking an atom to be all the points that lie nearest to it.", "In its projected form, r²SCAN sees the spin density only along the direction that is being tested, so a tilt of the spins away from that direction has no exchange field. Symmetry lets the spins cant when they lie along some of these directions. The projected form leaves out the energy of that canting, which can exceed the whole anisotropy, and reverse its sign. Second variation in the multicollinear form, which includes canting but can also give an ion a false anisotropy, above all one of spin ½, comes out unstable, so the collinear order may be no minimum.", "The finest k-mesh has 288 points, with a smearing of 0.05 eV. The directions are compared by their free energies at that smearing. The PAW data and the cutoff, of 594 eV, are the defaults of the DFT code.", "The remaining notes are on the crystal's structure and ground state.", "The crystal lies 25 meV per atom above another structure of this formula, a measured one (COD 1532125) in space group C2/c."]}, "run_times": {"this_property": ["r²SCAN single point (40 atoms, 36 k-points, spin-polarised): 81 s on 8 vCPUs (Intel Xeon).", "NumPy and SciPy, dipolar sum over the spin density: 34 s on 8 vCPUs (Intel Xeon).", "r²SCAN single point with force-theorem magnetic anisotropy, continued from the converged state, 3 runs (40 atoms, 36 k-points, spin-polarised): from 2.7 min to 11 min (288-point k-mesh for the non-self-consistent bands) on 8 vCPUs (Intel Xeon), summing to 22 min.", "Together these used 3.2 vCPU-hours."]}}